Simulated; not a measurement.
{"formula": "AgMgInF6", "space_group": "P4_2nm", "property": "second-order optical susceptibility", "method": {"name": "r²SCAN perturbation theory to third order, for the electrons at low frequency with the ions held", "program": "The DFT code, with our own scripts for the figures over directions", "known_error": "In our tests on 17 crystals with gaps over 1.5 eV in r²SCAN, a main entry was typically 15% from the one measured with infrared light and at worst 3 times it, in NaNO₂, and small entries were far rougher."}, "notes": ["The response has local fields but no excitons, and keeps r²SCAN's own gap, which is about 2.1 eV on its k-mesh, though a mesh can miss the band edges.", "d is half of χ⁽²⁾, in Voigt's notation with x, y and z along a, b and c. Symmetry, and Kleinman's at low frequency, gives the entries that aren't listed, and all change sign in the inverted crystal.", "A powder's d is Kurtz and Perry's root mean square over orientations, which ignores phase matching. The largest d is a size, without its sign.", "Miller's ratio is the powder's d over the cube of the mean linear susceptibility.", "The remaining notes are on the crystal's structure and ground state.", "r²SCAN puts Cu's and Ag's filled d levels too high, so such a compound's gap is typically 1 to 2 eV too narrow, and can close."], "values": {"powder_d_pm_per_V": 0.7, "largest_d_with_pump_and_harmonic_polarised_alike_pm_per_V": 0.8, "light_polarised_for_that_d": "at θ = 58° from z, at any φ", "d_pm_per_V": {"d31": -0.75, "d33": 0.35}, "refractive_indices_for_light_polarised": {"across c": 1.52, "along c": 1.55}, "miller_ratio_pm_per_V": 0.292}, "structure": {"cell": {"a": 5.036, "c": 9.84}, "sites": [["Ag", "2a", 0, 0, 0], ["Mg", "2a", 0, 0, 0.3309], ["In", "2a", 0, 0, 0.6697], ["F", "4c", 0.1721, 0.1721, 0.4954], ["F", "4c", 0.2102, 0.2102, 0.1954], ["F", "4c", 0.2222, 0.2222, 0.8083]], "relaxed_in": "r²SCAN", "starting_structure": "a calculated one from the Alexandria database"}, "ground_state": {"method": "r²SCAN", "program": "dft", "energy_above_hull_meV_per_atom": 39, "magnetic_order": "none"}, "run_times": {"this_property": ["r²SCAN DFPT Raman tensors and χ⁽²⁾ with their ground state (18 atoms, 75 k-points, further k-points of its own for the field's response): 2.0 min on 16 vCPUs (AMD EPYC)."]}}